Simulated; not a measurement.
{"material": "amorphous C₆₇H₂₄Si₉ at 2.157 g/cm³", "family": "covalent amorphous films", "design": {"base": "C", "second": "H", "second_percent": 24, "third": "Si", "third_percent": 9, "fourth": null, "fourth_percent": 0, "packing": 79}, "nominal_atomic_percent": {"C": 67.0, "H": 24.0, "Si": 9.0}, "method": "One cell of this glass, which learned potentials quenched from the melt and DFT then relaxed. One cell's values scatter about the glass's. Springs hindered gas molecules from forming while it was hot, and where there is Si they also hinder any O from bonding to C or H. The density is an input. So fast a quench leaves far more dangling bonds than a real film has, and the composition may really crystallise or unmix. VASP then calculated the cells in r²SCAN+rVV10 at one k-point, without spin. A cell counts as relaxed if no force is over 0.15 eV/Å. A learned potential proposes how the ions follow a strain or a field, and directions in which it slides are pinned. That can leave one cell's modulus a fifth too high. The moduli are Voigt's averages, an upper bound. Neighbours are counted within 0.4 Å of the sum of their covalent radii but not across four-membered rings, and their means are over the atoms other than hydrogen. The mean bond length averages each kind of bond's median, and leaves out bonds to hydrogen. The formation energy is from the elements' crystals and molecules, whose runs had their own cutoff and k-meshes, with no correction. The electrons' responses are plain r²SCAN's. The spectrum is of independent electrons on a finer mesh, with the empty bands raised by HSE06's shift. The index is at 633 nm, from ε∞ in a finite field, with that spectrum's dispersion. A defect's absorption can pull a cell's index below √ε∞.", "check_against_measurements": {"summary": "Against measurements on deposited films, at their measured densities, this method's mean error, and its root-mean-square error in a change, were: Young's modulus 15% high and 31% (9 cases, and 4 with no value); index 31% high and 76% (10 cases, and 7 with no value); dielectric constant κ 4% low and 23% (13 cases, and 1 with no value). Over amorphous materials of all sorts, they were 1% high and 2% for 50 bond lengths, and 1% high and 13% for 53 coordination numbers. The index did no better than predicting no change. No formation energy or thermal conductivity was compared.", "properties": {"Young's modulus": {"bar": "missed, with an error in a change of 31%, against a bar of 22% and 143% for predicting no change", "least_change_taken_as_resolved": "37%"}, "dielectric constant κ": {"bar": "missed, with an error in a change of 23%, against a bar of 15% and 40% for predicting no change", "least_change_taken_as_resolved": "27%"}, "mean bond length": {"bar": "missed, with an error in a change of 2.7% among films, against a bar of 2% and 22% for predicting no change", "least_change_taken_as_resolved": "4%"}, "mean coordination number": {"bar": "missed, with an error in a change of 13% (15% among films), against a bar of 10% and 69% for predicting no change", "least_change_taken_as_resolved": "17%"}}, "failed": {"refractive index": "an error in a change of 76%, against a bar of 3.5% and 18% for predicting no change"}}, "atoms_in_the_cell": {"C": 83, "H": 30, "Si": 11}, "density_g_per_cm3": 2.157, "youngs_modulus_gpa": 180.63, "mean_coordination": 3.383, "mean_bond_length_angstrom": 1.592, "formation_energy_ev_per_atom": 0.328, "pressure_gpa": 3.239, "bulk_modulus_gpa": 111.564, "shear_modulus_gpa": 73.418, "hse06_gap_between_levels_at_gamma_ev": 0.483, "failures": ["It gave no response to a field. Its gap in r²SCAN is under 0.25 eV, which is too narrow for a finite field."], "structure_from_the_learned_potential": {"cubic_cell_side_angstrom": 10.094, "positions_angstrom": {"C": [[2.334, 6.015, 7.733], [1.966, 6.49, 2.969], [7.566, 5.058, 1.953], [5.487, 3.616, 4.212], [4.871, 2.866, 0.026], [1.527, 1.05, 3.319], [8.831, 2.918, 1.485], [5.718, 0.89, 9.006], [2.443, 9.35, 0.679], [2.245, 7.247, 8.49], [2.357, 9.443, 1.897], [7.544, 5.202, 8.866], [4.518, 3.384, 1.355], [8.599, 2.357, 7.895], [6.185, 8.744, 5.932], [8.685, 3.181, 6.794], [5.061, 9.697, 6.377], [0.386, 4.718, 6.506], [8.448, 2.826, 9.226], [5.781, 1.719, 5.446], [4.731, 3.623, 8.995], [6.052, 9.996, 3.687], [0.855, 7.621, 8.529], [7.473, 6.016, 4.333], [9.333, 9.21, 0.679], [5.103, 0.996, 1.391], [0.032, 6.262, 4.425], [3.563, 6.744, 4.805], [4.569, 4.996, 1.445], [7.922, 4.036, 9.687], [3.51, 5.209, 7.765], [6.852, 9.089, 4.569], [3.832, 5.234, 5.164], [5.529, 0.982, 6.578], [8.041, 4.097, 1.039], [3.255, 8.042, 8.927], [8.405, 5.463, 7.736], [1.068, 5.729, 7.216], [1.548, 2.63, 8.211], [8.844, 1.99, 0.27], [0.203, 6.753, 7.714], [6.738, 7.891, 1.331], [5.925, 1.299, 4.145], [3.416, 5.214, 0.366], [2.524, 0.285, 8.59], [6.133, 5.971, 4.631], [8.475, 0.413, 6.412], [6.639, 9.839, 9.006], [3.95, 4.793, 9.036], [8.854, 6.843, 7.408], [4.31, 5.516, 2.825], [0.857, 4.391, 0.995], [5.179, 2.307, 2.137], [3.352, 6.403, 3.276], [2.807, 9.355, 9.436], [1.39, 1.222, 8.794], [8.351, 8.047, 8.197], [5.518, 1.632, 7.809], [5.558, 3.132, 5.472], [9.136, 1.06, 7.512], [0.164, 3.34, 1.943], [1.077, 3.572, 5.875], [1.059, 3.249, 4.439], [2.395, 0.01, 3.106], [5.022, 3.712, 6.634], [1.973, 8.471, 5.8], [1.305, 6.76, 4.192], [1.825, 2.131, 4.145], [4.138, 4.77, 6.568], [9.11, 4.524, 6.96], [3.018, 3.186, 1.415], [6.676, 6.106, 9.458], [9.643, 5.294, 3.399], [5.034, 5.016, 4.088], [0.205, 0.421, 8.124], [8.153, 5.385, 3.22], [2.244, 7.365, 5.121], [5.149, 3.002, 7.822], [0.017, 3.768, 3.453], [1.564, 2.631, 6.74], [5.663, 2.456, 3.361], [2.348, 4.222, 0.909], [5.245, 1.536, 0.035]], "H": [[3.072, 6.243, 0.356], [2.69, 8.938, 6.444], [1.264, 1.31, 9.871], [4.289, 7.724, 8.944], [2.728, 2.002, 4.731], [5.034, 9.542, 3.672], [0.776, 2.458, 1.864], [4.625, 9.307, 7.299], [0.653, 9.979, 7.285], [3.251, 9.975, 3.756], [7.775, 1.117, 5.968], [0.612, 1.034, 2.752], [4.082, 0.617, 1.501], [1.936, 1.709, 6.318], [8.84, 2.731, 5.827], [9.852, 1.615, 0.133], [0.995, 8.924, 5.733], [6.88, 8.154, 4.007], [9.191, 3.271, 3.791], [2.988, 4.646, 4.793], [4.919, 6.901, 7.112], [4.261, 9.745, 5.626], [2.472, 3.041, 8.619], [0.084, 9.666, 1.198], [2.626, 2.258, 1.785], [2.938, 0.251, 7.596], [0.753, 3.277, 8.579], [0.377, 4.384, 0.014], [8.35, 2.444, 2.345], [9.515, 9.801, 3.837]], "Si": [[5.252, 7.161, 5.707], [8.691, 7.753, 1.657], [7.945, 0.333, 0.427], [6.368, 9.742, 1.876], [8.674, 9.303, 4.95], [7.336, 9.287, 7.352], [9.796, 8.888, 9.032], [6.213, 6.028, 1.143], [6.945, 7.92, 9.487], [0.477, 6.022, 1.909], [8.78, 6.998, 5.395]]}}, "structure_relaxed_by_dft": {"cubic_cell_side_angstrom": 10.094, "positions_angstrom": {"C": [[2.281, 5.976, 7.704], [1.87, 6.437, 3.136], [7.572, 5.032, 1.987], [5.52, 3.667, 4.219], [4.888, 2.916, 0.056], [1.657, 0.957, 3.244], [8.807, 2.885, 1.439], [5.746, 0.94, 9.029], [2.507, 9.302, 0.613], [2.219, 7.236, 8.454], [2.424, 9.338, 1.834], [7.519, 5.201, 8.84], [4.493, 3.418, 1.386], [8.591, 2.369, 7.845], [6.211, 8.795, 5.942], [8.691, 3.203, 6.738], [5.094, 9.754, 6.38], [0.322, 4.901, 6.119], [8.423, 2.831, 9.177], [5.835, 1.775, 5.463], [4.749, 3.673, 9.019], [6.067, 10.037, 3.707], [0.85, 7.642, 8.484], [7.468, 6.006, 4.344], [9.352, 9.214, 0.708], [5.101, 1.032, 1.411], [0.064, 5.844, 4.813], [3.584, 6.759, 4.87], [4.539, 5.033, 1.479], [7.911, 4.043, 9.662], [3.486, 5.208, 7.773], [6.865, 9.108, 4.564], [3.861, 5.257, 5.187], [5.577, 1.037, 6.6], [8.011, 4.081, 1.026], [3.251, 8.033, 8.815], [8.392, 5.46, 7.685], [1.039, 5.759, 7.135], [1.504, 2.685, 8.211], [8.806, 1.972, 0.216], [0.19, 6.783, 7.659], [6.732, 7.898, 1.317], [5.996, 1.35, 4.164], [3.388, 5.247, 0.388], [2.504, 0.301, 8.529], [6.136, 6.013, 4.629], [8.497, 0.396, 6.384], [6.655, 9.859, 9.016], [3.929, 4.825, 9.058], [8.836, 6.868, 7.4], [4.251, 5.562, 2.861], [0.824, 4.429, 1.04], [5.171, 2.35, 2.173], [3.332, 6.47, 3.329], [2.822, 9.356, 9.348], [1.369, 1.248, 8.78], [8.331, 8.031, 8.238], [5.564, 1.681, 7.837], [5.617, 3.19, 5.487], [9.134, 1.066, 7.479], [0.145, 3.289, 1.898], [1.056, 3.601, 5.779], [1.079, 3.107, 4.394], [2.434, 9.932, 3.088], [5.079, 3.766, 6.659], [1.958, 8.484, 5.774], [1.31, 6.553, 4.399], [1.862, 1.989, 4.168], [4.162, 4.79, 6.592], [9.047, 4.547, 6.858], [2.988, 3.217, 1.44], [6.646, 6.091, 9.435], [9.633, 5.087, 3.548], [5.032, 5.067, 4.112], [0.188, 0.432, 8.128], [8.137, 5.271, 3.291], [2.243, 7.294, 5.245], [5.196, 3.054, 7.852], [0.006, 3.598, 3.432], [1.473, 2.708, 6.73], [5.711, 2.515, 3.373], [2.312, 4.249, 0.931], [5.267, 1.584, 0.06]], "H": [[3.03, 6.275, 0.387], [2.721, 9.099, 6.212], [1.282, 1.334, 9.868], [4.285, 7.698, 8.786], [2.722, 1.84, 4.821], [5.029, 9.631, 3.707], [0.754, 2.412, 1.736], [4.62, 9.354, 7.281], [0.648, 9.969, 7.305], [3.152, 9.623, 3.838], [7.782, 1.082, 5.929], [0.83, 1.027, 2.551], [4.08, 0.646, 1.499], [1.77, 1.748, 6.328], [8.908, 2.726, 5.791], [9.814, 1.606, 0.064], [0.949, 8.874, 5.755], [6.846, 8.172, 4.0], [9.225, 3.007, 3.758], [2.994, 4.678, 4.833], [5.068, 6.838, 7.14], [4.319, 9.821, 5.604], [2.456, 3.08, 8.582], [0.051, 9.779, 1.209], [2.601, 2.302, 1.85], [2.856, 0.262, 7.506], [0.736, 3.334, 8.639], [0.344, 4.503, 0.057], [8.321, 2.399, 2.297], [9.601, 10.008, 3.902]], "Si": [[5.291, 7.196, 5.731], [8.733, 7.83, 1.877], [7.935, 0.311, 0.416], [6.363, 9.756, 1.896], [8.715, 9.296, 4.851], [7.368, 9.299, 7.374], [9.792, 8.871, 9.068], [6.223, 6.022, 1.161], [6.91, 7.926, 9.506], [0.391, 5.995, 2.071], [8.767, 7.0, 5.36]]}}, "run_times": ["melt and quenches on learned NEPs in LAMMPS, and an anneal on PET-MAD-S 1.6, 6 runs (117 to 124 atoms): 13,818 to 15,142 s each on 4 vCPUs (AMD EPYC).", "r²SCAN+rVV10 relaxation in VASP, 6 runs (117 to 124 atoms): 324 to 646 s each on 16 vCPUs (AMD EPYC, Intel Xeon).", "r²SCAN response to a field in VASP, with no result, 3 runs: 66 to 2,781 s each on 16 vCPUs (AMD EPYC).", "r²SCAN+rVV10 elastic constants in VASP, 6 runs (117 to 124 atoms): 696 to 1,193 s each on 16 vCPUs (AMD EPYC, Intel Xeon).", "HSE06 levels in VASP, 4 runs (118 to 124 atoms): 102 to 565 s each on 16 vCPUs (AMD EPYC, Intel Xeon).", "r²SCAN optical spectrum in VASP, 4 runs (118 to 124 atoms): 327 to 564 s each on 16 vCPUs (AMD EPYC, Intel Xeon).", "r²SCAN response to a field in VASP (124 atoms): 2,025 s on 16 vCPUs (AMD EPYC).", "r²SCAN+rVV10 force constants in VASP (124 atoms): 1,034 s on 16 vCPUs (AMD EPYC)."]}